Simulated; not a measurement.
{"formula": "Tm6Co30P19", "space_group": "P-6", "property": "magnetic ground state among collinear orders", "method": {"name": "r²SCAN", "program": "our DFT code", "known_error": "On metals of V to Ni other than oxides and halides in our tests, it told rightly whether a magnet has a net moment or is an antiferromagnet in 82 of 96, made strong magnets' net moments 14% too large on average, and gave moments to 13 of 22 that have no magnetic order. Its competing phases and elements may have used any of our builds. Put on one zero, their energies agreed within 0.13 meV per atom in nine of ten, but about one magnetic run in fifty ended in another state."}, "notes": ["The moments are spins alone, and a site's is that within a sphere whose radius is about 0.4 of its atom's shortest bond.", "A label such as Co1 counts that element's sites, in the structure's order.", "The polarisation is averaged over about 0.1 eV.", "Moments that are too large can reverse the polarisation's sign, as they do in iron.", "Tm is calculated as trivalent, with its 4f electrons held in the core, so their moment and levels are left out. Its PAW file is pslibrary's, regenerated with an added f projector that was set by agreement with VASP.", "r²SCAN puts the magnetic metals Cr, Fe and Co too low in energy beside many of their compounds, so one that has been made can seem unstable, most of all where that element is among its competing phases.", "In our tests r²SCAN made most magnetic metals' net moments too large, a few by over half. A weak moment can be several times too large, and even a large one may not be real."], "caution": "Some of these results are doubtful; see the notes after them.", "structure": {"cell": {"a": 14.493, "c": 3.558}, "sites": [["Tm", "3j", 0.0963, 0.3925, 0], ["Tm", "3k", 0.3913, 0.2954, 0.5], ["Co", "3j", 0.028, 0.157, 0], ["Co", "3j", 0.0458, 0.7747, 0], ["Co", "3j", 0.2253, 0.6525, 0], ["Co", "3j", 0.4176, 0.1518, 0], ["Co", "3j", 0.5369, 0.463, 0], ["Co", "3k", 0.0745, 0.5375, 0.5], ["Co", "3k", 0.1354, 0.1114, 0.5], ["Co", "3k", 0.1513, 0.7349, 0.5], ["Co", "3k", 0.2739, 0.0499, 0.5], ["Co", "3k", 0.5735, 0.2249, 0.5], ["P", "1a", 0, 0, 0], ["P", "3j", 0.0616, 0.6297, 0], ["P", "3j", 0.2582, 0.1368, 0], ["P", "3j", 0.5473, 0.3175, 0], ["P", "3k", 0.1209, 0.2571, 0.5], ["P", "3k", 0.2303, 0.5474, 0.5], ["P", "3k", 0.4329, 0.0617, 0.5]], "relaxed_in": "r²SCAN", "starting_structure": "a calculated one from the Materials Project"}, "values": {"magnetic_order_without_4f_moments": "ferrimagnetic", "kind_of_order_is_decided_in_this_method": false, "net_moment_without_4f_moments_μB_per_formula_unit": 8.81, "magnetisation_without_4f_moments_T": 0.16, "site_moments_without_4f_moments_μB": {"Co1": [0.45, 0.37], "Co2": [0.53, 0.49], "Co3": [0.7, 0.6, -0.51], "Co4": [0.52, 0.31, -0.48], "Co5": [0.53, 0.34, -0.65], "Co6": [0.52, 0.32, -0.62], "Co7": [1.22, 1.19], "Co8": [0.54, 0.4, -0.35], "Co9": 0.26, "Co10": [0.67, -0.54], "P1": -0.04}, "spin_polarisation_at_fermi_level_percent_without_4f_moments": 25, "list_of_orders": [{"order": "the ground state's order (spins opposed in none of the Co1–Co9 pairs at 2.54 Å, 2/3 of the Co10–Co10 pairs at 2.55 Å, 2/3 of the Co3–Co3 pairs at 2.56 Å, 1/3 of the Co4–Co9 pairs at 2.57 Å and none of the Co5–Co6 pairs at 2.57 Å)", "energy_meV_per_magnetic_atom": -3.3}, {"order": "spins opposed in none of the Co1–Co9 pairs at 2.54 Å, 2/3 of the Co10–Co10 pairs at 2.55 Å, none of the Co3–Co3 pairs at 2.56 Å, 1/3 of the Co4–Co9 pairs at 2.57 Å and none of the Co5–Co6 pairs at 2.57 Å (0.2 to 1.2 μB on only 97% of the Co)", "energy_meV_per_magnetic_atom": -1.2}, {"order": "spins opposed in none of the Co1–Co9 pairs at 2.54 Å, 2/3 of the Co10–Co10 pairs at 2.55 Å, 2/3 of the Co3–Co3 pairs at 2.56 Å, 1/3 of the Co4–Co9 pairs at 2.57 Å and 1/3 of the Co5–Co6 pairs at 2.57 Å", "energy_meV_per_magnetic_atom": -0.7}, {"order": "parallel spins", "energy_meV_per_magnetic_atom": 0}]}, "ground_state": {"method": "r²SCAN", "program": "our DFT code", "energy_above_hull_meV_per_atom": 7}, "notes_on_the_results": {"notes": ["By their coarse meshes of k-points, the list's energies can be several meV off.", "The magnetic order is undecided, since the lowest states are too close to rank with confidence. One of them has opposed spins and no net moment, and the values are for another. Spins are opposed in 2/3 of the Co10–Co10 pairs at 2.55 Å and in 2/3 of the Co3–Co3 pairs at 2.55 Å.", "This is the lowest state found from 90 collinear starts. The list's distances and energies, per magnetic atom, are from rougher runs with fewer k-points, on the structure relaxed from parallel spins. With the two compared states relaxed and with the full k-points, this state lies 1.5 meV per magnetic atom below parallel spins. The list leaves out further states, from +0.2 up. The atoms that count as magnetic here are 53% of the Co.", "In its magnetic order, a distortion shifts atoms by up to 0.01 Å, which is averaged out in the structure that is given."]}}